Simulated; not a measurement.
{"material": "amorphous SiO₂/largely crystalline HfO₂ with an oxide layer of 75% Sc and 25% La", "family": "dipole layers between amorphous silica and largely crystalline hafnia", "design": {"dopant": "La", "codopant": "Sc", "share": 75}, "added_cations_1e14_per_cm2": {"La": 1.81, "Sc": 5.44}, "method": "Learned potentials made this structure. NEP89 quenched the two films, and PET-MAD relaxed them, and then, with every mass set to 25 u, melted the middle of the stack at 5000 K, held it at 3200 K for 4.5 ps, cooled it to 1400 K in 9 ps and then to 100 K, and relaxed it. r²SCAN at 500 eV (PAW, Γ point, dipole correction) then relaxed it for up to 12 steps, towards 0.12 eV/Å. Atoms tagged 0 stayed where the potentials put them, and those tagged 2 moved as one body. The undoped stacks' and crystalline oxides' values were calculated beforehand in the DFT code, with the same PAW files. A threshold shift is the vacuum step of a blank, which is the same stack with a layer of HfO₂, less this stack's.", "check_against_measurements": "This method missed its check: for six elements, differences between mean shifts were 0.32 V off, where 0.25 was allowed and predicting no change gives 0.44. That supports a large change's direction, and not its size. The other quantities are unchecked. Measured with Sc alone, in other stacks: −0.05 V for a whole film of its oxide, with fixed charge taken out (Adachi et al., ECS Transactions 11(4), 157, 2007).", "limits": "There is no silicon channel, gate metal or fixed charge, and the layer was put at the interface by hand. The potentials have no explicit long-range electrostatics. PET-MAD's energies favour large dipoles more than r²SCAN's do, so it probably exaggerates differences between layers. The slab's free faces can set its gap. The melt's height is fixed by an assumed volume for each oxide, which the added thickness mostly repeats.", "note": "This is one small glass. Its step scatters from glass to glass by 0.6 to 1.2 V, depending on the layer, so only the mean of many is a prediction. A state's shares are as the DFT code divides it among the atoms, and another division would give other shares.", "zero_of_the_shifts": "The blank only adds HfO₂ to HfO₂, which should shift nothing, yet its vacuum step lies 0.26 ± 0.05 V from that of the stack with no layer, for an unknown cause. So the zero of these shifts is unsure by about that much, and those from the blank were mostly more negative than the measured ones.", "threshold_shift_of_all_cells_V": {"mean": -0.344, "standard_error": 0.061, "cells": 128, "mean_from_the_stack_with_no_layer": -0.079}, "r2SCAN": {"vacuum_step_hafnia_less_silica_eV": -1.557, "slab_gap_eV": 4.306, "highest_filled_state_shares": {"Si": 0.01, "O": 0.94, "Hf": 0.03, "La": 0.01, "Sc": 0.01}, "lowest_empty_state_shares": {"Si": 0.01, "O": 0.29, "Hf": 0.04, "La": 0.1, "Sc": 0.57}, "threshold_shift_V": 0.031, "largest_force_left_eV_per_angstrom": 0.115, "dopants": {"La": {"effective_coordination_number": 4.9, "oxygen_bond_angstrom": 2.421, "share_of_its_oxygens_on_Si": 0.3, "share_of_its_oxygens_on_Hf": 0.6}, "Sc": {"effective_coordination_number": 5.0, "oxygen_bond_angstrom": 2.079, "share_of_its_oxygens_on_Si": 0.2, "share_of_its_oxygens_on_Hf": 0.76}}, "Si_O_Si_bridges": 44, "oxygens_on_one_Si": 8, "O_O_bonds": 0}, "structure_from_the_learned_potentials": {"cell_angstrom": [10.5, 10.5, 29.0], "elements": "Si Si O O Si O Si O Si Si O O O O O O Si O O Si O O Si O O O O O Si O O O O Si O O Si Si O O Si O Si Si O O Si Si O O O O O O Si O O O O O O O Si O O Si O Si Si O O Si O O O Hf Hf O Hf Hf O Hf Hf O O O O O O Hf O O O O O O O O O Hf Hf O O O Hf Hf O O O Hf O O O O Hf O Hf O O Hf Hf O Hf Hf Hf Hf O O O O O Hf O Hf O O O O O Hf O O O Hf O O La Sc O O O O O O O Sc Sc Sc O O La Sc O Sc", "tags": "10101111000111100010000110110000000110011110001110101001110001100001000111221222111212212211122122212112111212222121112212112121112222112121112211111111111111111111", "positions_angstrom": [[0.835, 4.301, 11.753], [3.743, 7.962, 6.219], [0.879, 5.815, 12.283], [6.683, 7.696, 8.114], [7.784, 7.216, 11.424], [1.178, 7.716, 9.577], [7.079, 10.146, 11.717], [2.738, 5.641, 9.289], [7.82, 4.75, 7.272], [2.595, 2.684, 7.548], [5.491, 1.182, 6.385], [3.422, 0.277, 13.255], [6.654, 6.487, 14.818], [5.78, 4.05, 18.243], [8.412, 0.543, 11.627], [7.615, 5.301, 8.79], [2.109, 6.927, 8.528], [10.08, 1.79, 8.384], [6.462, 6.764, 10.571], [6.416, 6.373, 8.998], [4.412, 10.348, 8.347], [3.906, 3.559, 7.867], [4.159, 0.345, 6.811], [6.008, 0.392, 12.726], [7.714, 2.896, 13.447], [9.396, 4.462, 7.108], [1.904, 1.783, 15.853], [6.324, 9.921, 10.292], [6.806, 7.455, 6.502], [1.114, 6.364, 7.396], [6.284, 1.548, 8.882], [2.072, 2.208, 8.984], [2.573, 7.153, 5.366], [4.028, 4.717, 8.988], [5.128, 5.672, 8.335], [0.395, 3.851, 10.213], [10.119, 8.182, 9.671], [6.64, 1.864, 7.316], [7.368, 5.939, 6.246], [2.355, 3.689, 11.964], [9.138, 3.419, 13.856], [4.627, 2.648, 12.713], [10.026, 0.246, 11.632], [9.496, 8.738, 6.574], [3.752, 9.564, 5.919], [1.523, 3.654, 6.875], [4.5, 1.022, 12.36], [0.563, 2.332, 9.595], [4.472, 4.04, 10.387], [0.493, 5.216, 5.179], [8.102, 6.207, 12.639], [6.892, 3.44, 7.039], [10.264, 3.514, 12.722], [9.544, 8.254, 8.135], [1.056, 6.641, 5.804], [9.067, 7.217, 10.442], [10.198, 9.478, 10.623], [0.366, 1.395, 10.877], [3.296, 7.754, 7.783], [2.926, 1.389, 6.658], [8.011, 1.134, 6.919], [9.237, 7.413, 14.817], [3.951, 3.956, 11.924], [10.473, 7.84, 5.621], [5.292, 7.533, 5.886], [9.605, 1.288, 6.89], [10.063, 10.273, 6.509], [5.307, 0.445, 9.555], [0.107, 3.94, 6.171], [7.954, 8.522, 6.032], [10.096, 2.412, 5.782], [8.151, 6.342, 14.257], [3.236, 9.187, 19.989], [8.282, 9.754, 16.905], [1.896, 3.964, 22.004], [8.616, 0.463, 23.386], [6.921, 2.337, 18.161], [4.614, 7.468, 21.811], [3.369, 0.465, 23.396], [6.03, 2.214, 22.286], [0.334, 7.74, 18.108], [1.801, 9.225, 18.554], [3.367, 3.261, 15.829], [9.866, 3.967, 21.8], [8.519, 2.034, 19.333], [9.865, 0.466, 21.804], [4.665, 2.218, 23.762], [5.752, 9.188, 20.11], [4.615, 0.469, 21.808], [0.782, 5.715, 22.286], [3.136, 0.198, 17.952], [4.473, 5.297, 12.657], [8.347, 4.274, 17.912], [9.864, 7.466, 21.801], [1.895, 7.467, 22.006], [0.496, 2.154, 20.184], [9.913, 2.218, 23.76], [7.473, 9.216, 23.81], [7.472, 5.711, 23.815], [7.03, 9.117, 18.326], [6.03, 9.215, 22.288], [3.538, 7.578, 14.729], [5.747, 7.444, 18.162], [2.222, 2.215, 23.821], [9.587, 7.447, 19.704], [9.746, 0.496, 19.751], [5.737, 2.211, 20.112], [2.223, 9.216, 23.82], [0.495, 0.4, 18.207], [3.367, 7.465, 23.398], [7.144, 0.465, 21.994], [4.615, 3.972, 21.81], [1.895, 0.465, 22.008], [5.203, 4.167, 15.375], [0.782, 2.215, 22.29], [3.243, 2.16, 19.727], [4.688, 5.942, 14.483], [5.726, 5.758, 20.175], [9.914, 9.211, 23.76], [8.619, 7.461, 23.387], [7.034, 5.751, 18.591], [7.472, 2.212, 23.809], [4.466, 0.425, 19.639], [4.328, 7.426, 19.665], [0.781, 9.214, 22.289], [1.675, 5.728, 18.256], [7.145, 3.965, 21.996], [0.663, 5.686, 16.444], [3.014, 3.879, 17.728], [8.288, 7.325, 17.99], [7.142, 7.463, 22.002], [3.367, 3.965, 23.397], [9.914, 5.712, 23.757], [8.618, 3.962, 23.385], [3.229, 5.602, 19.71], [2.858, 7.478, 18.081], [4.664, 5.716, 23.772], [8.493, 9.302, 19.707], [2.222, 5.716, 23.817], [4.34, 3.887, 19.674], [0.523, 9.201, 20.196], [8.43, 5.753, 20.022], [4.666, 9.218, 23.766], [6.028, 5.713, 22.293], [0.026, 0.17, 13.17], [0.876, 9.442, 15.798], [3.419, 10.117, 15.412], [9.63, 8.427, 16.501], [7.484, 8.64, 12.165], [4.568, 1.624, 15.502], [5.982, 0.439, 18.193], [4.326, 0.964, 10.741], [0.509, 5.804, 19.952], [2.816, 4.904, 14.842], [9.858, 2.641, 15.136], [1.728, 2.079, 18.403], [6.231, 2.538, 14.737], [0.321, 0.79, 15.013], [0.473, 3.771, 18.175], [8.924, 4.898, 14.68], [1.324, 6.685, 14.337], [9.826, 4.18, 16.539], [7.316, 2.216, 16.298], [9.627, 3.928, 19.709]]}, "structure_after_r2SCAN": {"cell_angstrom": [10.5, 10.5, 29.0], "elements": "Si Si O O Si O Si O Si Si O O O O O O Si O O Si O O Si O O O O O Si O O O O Si O O Si Si O O Si O Si Si O O Si Si O O O O O O Si O O O O O O O Si O O Si O Si Si O O Si O O O Hf Hf O Hf Hf O Hf Hf O O O O O O Hf O O O O O O O O O Hf Hf O O O Hf Hf O O O Hf O O O O Hf O Hf O O Hf Hf O Hf Hf Hf Hf O O O O O Hf O Hf O O O O O Hf O O O Hf O O La Sc O O O O O O O Sc Sc Sc O O La Sc O Sc", "tags": "10101111000111100010000110110000000110011110001110101001110001100001000111221222111212212211122122212112111212222121112212112121112222112121112211111111111111111111", "positions_angstrom": [[0.798, 4.267, 11.662], [3.743, 7.962, 6.219], [0.836, 5.779, 12.168], [6.683, 7.696, 8.114], [7.745, 7.173, 11.404], [1.171, 7.693, 9.584], [7.06, 10.085, 11.709], [2.742, 5.641, 9.294], [7.82, 4.75, 7.272], [2.595, 2.684, 7.548], [5.491, 1.182, 6.385], [3.327, 0.092, 13.074], [6.648, 6.276, 14.77], [5.674, 3.57, 17.935], [8.394, 0.475, 11.613], [7.615, 5.301, 8.79], [2.109, 6.927, 8.528], [10.08, 1.79, 8.384], [6.409, 6.781, 10.556], [6.416, 6.373, 8.998], [4.412, 10.348, 8.347], [3.906, 3.559, 7.867], [4.159, 0.345, 6.811], [5.95, 0.34, 12.697], [7.631, 2.718, 13.16], [9.396, 4.462, 7.108], [1.801, 1.532, 15.741], [6.324, 9.884, 10.275], [6.806, 7.455, 6.502], [1.114, 6.364, 7.396], [6.284, 1.548, 8.882], [2.072, 2.208, 8.984], [2.573, 7.153, 5.366], [4.028, 4.717, 8.988], [5.128, 5.672, 8.335], [0.357, 3.835, 10.133], [10.109, 8.151, 9.66], [6.64, 1.864, 7.316], [7.368, 5.939, 6.246], [2.311, 3.644, 11.889], [9.05, 3.188, 13.638], [4.502, 2.53, 12.676], [10.011, 0.197, 11.59], [9.496, 8.738, 6.574], [3.752, 9.564, 5.919], [1.523, 3.654, 6.875], [4.415, 0.908, 12.279], [0.561, 2.306, 9.583], [4.468, 3.963, 10.346], [0.493, 5.216, 5.179], [8.0, 6.044, 12.518], [6.892, 3.44, 7.039], [10.232, 3.467, 12.611], [9.544, 8.254, 8.135], [1.056, 6.641, 5.804], [9.04, 7.214, 10.441], [10.194, 9.467, 10.564], [0.347, 1.375, 10.874], [3.296, 7.754, 7.783], [2.926, 1.389, 6.658], [8.011, 1.134, 6.919], [9.248, 7.102, 14.623], [3.91, 3.867, 11.859], [10.473, 7.84, 5.621], [5.292, 7.533, 5.886], [9.605, 1.288, 6.89], [10.063, 10.273, 6.509], [5.328, 0.424, 9.532], [0.107, 3.94, 6.171], [7.954, 8.522, 6.032], [10.096, 2.412, 5.782], [8.102, 6.076, 14.127], [3.115, 8.736, 19.649], [8.189, 9.391, 16.694], [1.755, 3.49, 21.678], [8.475, -0.011, 23.06], [6.801, 1.856, 17.833], [4.474, 6.995, 21.484], [3.228, -0.008, 23.069], [5.889, 1.741, 21.959], [0.221, 7.275, 17.838], [1.679, 8.766, 18.211], [3.332, 3.006, 15.587], [9.726, 3.494, 21.473], [8.391, 1.552, 19.006], [9.725, -0.008, 21.477], [4.524, 1.745, 23.436], [5.629, 8.719, 19.791], [4.474, -0.005, 21.481], [0.642, 5.242, 21.959], [3.007, -0.23, 17.648], [4.488, 5.186, 12.585], [8.239, 3.811, 17.634], [9.723, 6.993, 21.474], [1.754, 6.994, 21.679], [0.368, 1.668, 19.856], [9.772, 1.744, 23.434], [7.332, 8.742, 23.483], [7.332, 5.237, 23.488], [6.904, 8.652, 18.042], [5.889, 8.742, 21.961], [3.586, 7.416, 14.616], [5.614, 6.977, 17.834], [2.082, 1.742, 23.495], [9.449, 6.979, 19.407], [9.629, 0.03, 19.416], [5.612, 1.735, 19.791], [2.083, 8.742, 23.494], [0.343, -0.036, 17.824], [3.227, 6.992, 23.071], [7.004, -0.009, 21.668], [4.474, 3.499, 21.484], [1.754, -0.008, 21.681], [5.188, 3.896, 15.199], [0.641, 1.741, 21.963], [3.128, 1.711, 19.397], [4.687, 5.74, 14.426], [5.599, 5.286, 19.842], [9.773, 8.738, 23.434], [8.478, 6.988, 23.06], [6.915, 5.285, 18.265], [7.331, 1.739, 23.482], [4.336, -0.026, 19.32], [4.199, 6.968, 19.343], [0.64, 8.741, 21.962], [1.568, 5.269, 18.006], [7.004, 3.492, 21.669], [0.594, 5.267, 16.188], [2.932, 3.515, 17.488], [8.169, 6.889, 17.681], [7.001, 6.99, 21.676], [3.227, 3.491, 23.07], [9.773, 5.239, 23.431], [8.477, 3.489, 23.058], [3.1, 5.161, 19.465], [2.741, 7.009, 17.776], [4.524, 5.242, 23.445], [8.364, 8.832, 19.429], [2.081, 5.242, 23.49], [4.229, 3.443, 19.359], [0.413, 8.768, 19.861], [8.285, 5.3, 19.714], [4.526, 8.744, 23.44], [5.887, 5.239, 21.967], [-0.004, 0.024, 13.12], [0.876, 9.016, 15.623], [3.438, 9.813, 15.208], [9.541, 8.072, 16.315], [7.451, 8.582, 12.19], [4.5, 1.375, 15.303], [5.836, -0.039, 17.859], [4.307, 0.93, 10.674], [0.368, 5.34, 19.669], [2.835, 4.743, 14.732], [9.755, 2.321, 14.866], [1.63, 1.632, 18.051], [6.181, 2.257, 14.461], [0.231, 0.472, 15.001], [0.376, 3.333, 17.899], [8.765, 4.6, 14.545], [1.322, 6.548, 14.237], [9.743, 3.802, 16.29], [7.25, 1.766, 15.985], [9.492, 3.442, 19.398]]}, "run_times": ["melt and quench of 2 cells with the learned potential PET-MAD, 64 runs (164 atoms): 1,986 to 5,424 s each on 4 vCPUs (AMD EPYC, Intel Xeon).", "r²SCAN relaxation, 128 runs (164 atoms): 110 to 802 s each on 16 vCPUs (AMD EPYC, Intel Xeon).", "HSE06 single point, 4 runs (164 atoms): 373 to 626 s each on 16 vCPUs (AMD EPYC, Intel Xeon)."]}